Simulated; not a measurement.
{"formula": "Ti4Nb4Al", "space_group": "Fmmm", "property": "electric field gradients and quadrupole couplings", "method": {"name": "r²SCAN", "program": "dft", "known_error": "In our tests on 74 crystals, none a known magnet or with a U, 83 quadrupole couplings lay typically 10% from the measured ones, but small ones can be far off, and in four salts with nearly degenerate d orbitals Fe's Mössbauer splittings were mostly 1.6 to 3 times too large."}, "notes": ["The gradients are for atoms at rest. Vzz is the tensor's principal value of largest size. A coupling is the size of eQVzz/h, for the isotope's tabulated quadrupole moment Q (Stone, IAEA, INDC(NDS)-0833, 2021). A site's number counts its element's sites in the structure's order.", "The gradients are those of the magnetic state, whose order, uneven filling of the orbitals or slight distortion can give a site a gradient or an asymmetry that the structure's symmetry forbids. Where it makes a site's atoms differ, the largest is given. An NQR line leaves out the hyperfine field of that order, which would split it.", "The remaining notes are on the crystal's structure and ground state.", "r²SCAN can give a metal moments that are too large, or that the real one lacks, and can choose the wrong order."], "caution": "Some of these results are doubtful; see the notes after them.", "values": {"sites": {"Ti1": {"Vzz_1e21_V_per_m2": -1.61, "asymmetry": 0.95, "isotope": "49Ti", "quadrupole_coupling_size_MHz": 9.6, "highest_NQR_line_MHz": 1.86}, "Ti2": {"Vzz_1e21_V_per_m2": 1.35, "asymmetry": 0.43, "isotope": "49Ti", "quadrupole_coupling_size_MHz": 8.04, "highest_NQR_line_MHz": 1.69}, "Nb": {"Vzz_1e21_V_per_m2": -2.13, "asymmetry": 0.61, "isotope": "93Nb", "quadrupole_coupling_size_MHz": 16.5, "highest_NQR_line_MHz": 2.66}, "Al": {"Vzz_1e21_V_per_m2": 0.2, "asymmetry": 0.06, "Vzz_axis": "along a", "isotope": "27Al", "quadrupole_coupling_size_MHz": 0.72, "highest_NQR_line_MHz": 0.216}}}, "structure": {"cell": {"a": 4.585, "b": 9.699, "c": 14.239}, "sites": [["Ti", "8h", 0, 0.3293, 0], ["Ti", "8i", 0, 0, 0.3302], ["Nb", "16m", 0, 0.1686, 0.1652], ["Al", "4a", 0, 0, 0]], "relaxed_in": "r²SCAN", "starting_structure": "a calculated one from the Alexandria database"}, "ground_state": {"method": "r²SCAN", "program": "dft", "energy_above_hull_meV_per_atom": 84, "magnetic_order": "antiferromagnetic"}, "notes_on_the_results": {"notes": ["By Löwdin's projections, Al's p orbital along the axis of Vzz holds 0.93 electrons, and the two across it 0.90 each on average. These counts move charge from anions to cations, so they compare only between sites with like neighbours, and to about 0.03 electron. In our tests an imbalance of under 0.2 electron followed the gradient poorly.", "At Ti1, Ti2 and Nb, a coarser mesh of k-points may change the gradient by up to a quarter, or by 0.04 × 10²¹ V/m² where it is small.", "Where the asymmetry is near 1, Vzz's sign and axis say little."]}, "run_times": {"this_property": ["r²SCAN single point with electric field gradients, 2 runs (18 atoms, spin-polarised): 29 s (324 k-points) and 48 s (720 k-points) on 16 vCPUs (AMD EPYC).", "r²SCAN single point (18 atoms, 324 k-points, spin-polarised): 40 s on 16 vCPUs (AMD EPYC).", "Together these used 31 vCPU-minutes."]}}